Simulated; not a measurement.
{"formula": "KNaTe", "space_group": "Pnma", "property": "point defect", "of": {"defect": "interstitial K"}, "method": {"name": "r²SCAN+rVV10 supercell at one k-point, searched from several starting structures in PBEsol, corrected for its size, and set against HSE06's band edges", "program": "VASP 6.6.1, with our DFT code for the band edges and the permittivity, and pydefect 0.10.1 for the correction", "known_error": "This sort of defect wasn't checked systematically, but donors' levels deeper than 0.1 eV were 0.4 eV from measured ones on average, and anion vacancies' 0.6 eV; formation energies were 0.5 eV off for Schottky and Frenkel pairs, nearly all in halides, and a like calculation of neutral oxygen vacancies was 0.8 eV off."}, "notes": ["Only a few of its possible places were calculated, so a lower one may have been missed. Only the nearest neighbours are listed, so longer bonds may be left out. HSE06 often makes so wide a gap too narrow, by a few tenths of an eV or, in the widest, by over 2 eV, so levels may lie further from one edge or both than is given, and one just inside the true gap may be missed. The edges' error also passes into the formation energies of charged states, and of those with a shallow or localised carrier.", "The remaining notes are on the crystal's structure and ground state.", "The gap in r²SCAN+rVV10 is typically 20 to 30% too narrow, by our tests.", "With spin–orbit coupling a gap in r²SCAN+rVV10 is usually too narrow, so it needn't be nearer the real one than the gap without."], "values": {"host_band_gap_eV": 2.89, "stable_charges": [1, 0], "transition_levels": [{"charges": "+1/0", "above_valence_band_eV": 2.84, "below_conduction_band_eV": 0.06, "kind": "shallow donor"}], "formation_energy_with_fermi_level_at_valence_band_top_eV": {"+1": -0.92, "0": 1.92}, "formation_energy_with_fermi_level_in_mid_gap_eV": 0.53, "growth_for_these_energies": {"favours_the_defect": "most", "chemical_potentials_from_elements_at_0_K_eV": {"K": 0.0}, "in_equilibrium_with": ["elemental K"]}, "opposite_growth": {"chemical_potentials_from_elements_at_0_K_eV": {"K": -1.88}, "in_equilibrium_with": ["solid Na₂Te from the Materials Project", "solid K₂Te₃ from the Materials Project"], "adds_to_formation_energy_eV": 1.88}}, "structure": {"cell": {"a": 8.491, "b": 5.106, "c": 9.186}, "sites": [["K", "4c", 0.0113, 0.25, 0.1892], ["Na", "4c", 0.1473, 0.25, 0.5747], ["Te", "4c", 0.2767, 0.25, 0.8952]], "relaxed_in": "r²SCAN+rVV10", "starting_structure": "a measured one from the Crystallography Open Database"}, "ground_state": {"method": "r²SCAN+rVV10", "program": "our DFT code", "energy_above_hull_meV_per_atom": 0, "magnetic_order": "none"}, "notes_on_the_results": {"notes": ["Charges from +1 to −1 were calculated, in a supercell of 48 atoms whose images lie 12.5 Å apart. There, at one k-point, VASP relaxed five defect structures with PBEsol, and then, with r²SCAN+rVV10, the best at each charge that the defect held. A relaxation stops, often at its first step in the second functional, once it is predicted to gain under 4 meV more in the first or 8 meV in the second, and that gain is counted. One that runs out of steps may have up to 50 meV left. The size correction (after Kumagai and Oba) uses a static permittivity of 7.4 to 8.1 by axis.", "Aligned by the mean electrostatic potential, HSE06's valence-band top lies 0.27 eV below r²SCAN+rVV10's, and its conduction-band bottom 0.04 eV below r²SCAN+rVV10's, whose gap is 2.66 eV with the supercell's settings. These values leave out spin–orbit coupling, which narrows the ground state's gap by 0.20 eV. Unless it is said below, a deep level stays put while those edges move, so its depth changes by that edge's shift.", "The level (+1/0) is shallow: no deeper state of its electron was found by a search that began in PBEsol, and a hydrogen-like model with a calculated band mass of 0.24 free-electron masses binds it by roughly 0.055 eV.", "At a charge of +1, it has 1 Na at 2.85 Å, 3 K at 3.03 to 3.23 Å and 4 Te at 3.20 to 3.39 Å.", "With the Fermi level less than 0.92 eV above the valence-band top its energy is below zero, so it would form until it had pushed the Fermi level back.", "The remaining notes are on the crystal's structure and ground state.", "An estimate puts this formula's other structure higher. It rests on a stored DFT result in our DFT code's r²SCAN, shifted by a fit to the scale of our DFT code's r²SCAN+rVV10. Only the shift depends on a structure that a learned potential relaxed."]}, "run_times": {"this_property": ["Our DFT code, r²SCAN single point, 2 runs (12 atoms): 6 s (24 k-points) and 15 s (90 k-points) on 4 vCPUs (Intel Xeon).", "Our DFT code, r²SCAN single point with band energies (12 atoms, 24 k-points, bands at 54 k-points): 7 s on 16 vCPUs (Intel Xeon).", "Our DFT code, r²SCAN single point with band energies, 2 runs (12 atoms, bands at 4 k-points): 9 s (24 k-points) and 12 s (54 k-points) on 4 vCPUs (Intel Xeon).", "Our DFT code, HSE06 single point (12 atoms, 45 k-points): 58 s on 16 vCPUs (Intel Xeon).", "Our DFT code, r²SCAN DFPT Γ-point phonons, permittivity and Born charges with their ground state (12 atoms, 54 k-points, 360-point k-mesh for the field's response in a reduced basis): 7.0 min on 16 vCPUs (Intel Xeon).", "pydefect, finite-size charge corrections, 5 runs: 2 to 3 s each on 4 vCPUs (AMD EPYC), summing to 11 s.", "Its runs, timed or not, include those on the perfect crystal, and any on an element, but not those behind its hull of competing phases."]}}